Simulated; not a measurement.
{"formula": "FrMnFeF6", "space_group": "Imma", "property": "magnetic ground state among collinear orders", "method": {"name": "r²SCAN+U (U = 1.7 eV on Mn and 2.5 eV on Fe)", "program": "dft", "known_error": "On oxides and halides with a U in our tests, it told rightly whether a magnet has a net moment or is an antiferromagnet in 158 of 184, missed measured ordered moments by 0.3 μB on average, and gave an order to 10 of 11 that really have none."}, "notes": ["The moments are spins alone, and a site's is that within a sphere whose radius is about 0.4 of its atom's shortest bond.", "A label such as F1 counts that element's sites, in the structure's order.", "The values with spin–orbit coupling rest on a further run, with no atom moved and the spins started along c. All the others leave it out.", "Nearly all the compounds of Fr from which the hull is built are copies of like elements' compounds, so a missing competing phase is likelier than usual.", "In our tests on five chlorides and bromides, the gap in r²SCAN with a U was up to 1.5 eV too narrow. We have tested no fluoride, whose gap may be several eV too narrow."], "caution": "Some of these results are doubtful; see the notes after them.", "structure": {"cell": {"a": 7.544, "b": 7.519, "c": 10.63}, "sites": [["Fr", "4e", 0, 0.25, 0.6251], ["Mn", "4c", 0.25, 0.25, 0.25], ["Fe", "4a", 0, 0, 0], ["F", "4e", 0, 0.25, 0.3294], ["F", "4e", 0, 0.25, 0.9434], ["F", "16j", 0.1818, 0.0461, 0.1229]], "relaxed_in": "r²SCAN+U (U = 1.7 eV on Mn and 2.5 eV on Fe)", "starting_structure": "a guess, made by putting other elements into another crystal's structure, with its cell estimated from like compounds, by learned potentials and a fit to DFT's volumes"}, "values": {"magnetic_order": "ferrimagnetic", "kind_of_order_is_decided_in_this_method": true, "net_moment_μB_per_formula_unit": 0.0, "site_moments_μB": {"Mn": 4.18, "Fe": -4.05, "F1": 0.06, "F2": -0.13, "F3": -0.07}, "with_spin_orbit": {"sizes_of_spin_moments_μB": {"Mn": 4.18, "Fe": 4.05}}, "without_it_on_the_same_k_points": {"sizes_of_spin_moments_μB": {"Mn": 4.18, "Fe": 4.05}}, "list_of_orders": [{"order": "the ground state's order (spins opposed in none of the Mn–Mn pairs at 3.77 Å, all of the Fe–Mn pairs at 3.77 Å, none of the Fe–Fe pairs at 3.78 Å and none at 6.53 Å)", "energy_meV_per_magnetic_atom": -69}, {"order": "spins opposed in half of the Mn–Mn pairs at 3.77 Å, 3/4 of the Fe–Mn pairs at 3.77 Å, half of the Fe–Fe pairs at 3.78 Å and half at 6.53 Å", "energy_meV_per_magnetic_atom": -64}, {"order": "spins opposed in all of the Mn–Mn pairs at 3.77 Å, half of the Fe–Mn pairs at 3.77 Å, all of the Fe–Fe pairs at 3.78 Å and all at 6.53 Å", "energy_meV_per_magnetic_atom": -59}, {"order": "parallel spins", "energy_meV_per_magnetic_atom": 0}]}, "ground_state": {"method": "r²SCAN+U", "program": "dft", "energy_above_hull_meV_per_atom": 0}, "notes_on_the_results": {"notes": ["By their coarse meshes of k-points, the list's energies can be several meV off.", "Spins are opposed in all of the Fe–Mn pairs at 3.76 Å and in none of the Mn–Mn pairs at 3.77 Å. The pairs that F bridges at over 140° are Fe–F–Fe at 3.76 Å (145°), all parallel.", "This is the lowest state found from 11 collinear starts. The list's distances and energies, per Mn or Fe atom, are from rougher runs with fewer k-points, on the structure relaxed from parallel spins. With the two compared states relaxed and with the full k-points, this state lies 76 meV per Mn or Fe atom below parallel spins. The list leaves out further states, from −59 up."]}}